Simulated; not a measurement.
{"step": "Si–O + NH₃ → Si–NH₂ + H–O", "site": "one of the stack's own Si–O bonds", "place": "0.2 Å into the amorphous SiO₂ from interface 1, the Si face, (0001), of 4H-SiC under SiO₂", "stack": "SiO₂ on the polar faces of 4H-SiC (model 3)", "series": ["the reactions of one bond (at Si168–O253, one of the stack's own Si–O bonds) in a stack of SiO₂ on the polar faces of 4H-SiC (model 3), by the reagent"], "model": "The clean cell has 280 atoms and is 11.1 × 11.1 Å in the plane. It repeats 15 Å of 4H-SiC and 12 Å of amorphous SiO₂, with no vacuum. In the plane the 4H-SiC has r²SCAN's lattice constant (a = 3.078 Å). The film is one small, fully bonded network of about 2.2 g/cm³, which stands in for the glass. Interface 1 has 11 Si–O bonds to the film, with one C adatom on a hollow between three Si (the H3 site). Interface 2 has six C–Si and three C–O bonds to the film. The cell is one of 48 networks that were annealed by switching bonds under a model of springs, with eight H atoms on chosen sorts of site. The learned potential PET-MAD relaxed the lowest, and r²SCAN chose among eight for a low energy, a clean gap, a small field in the channel and a usual density. The cell was aged until 47 anneals and pushes with PET-MAD proposed nothing that r²SCAN put 0.01 eV lower. r²SCAN then relaxed its atoms and its period. A real interface has many local structures, and this is only one.", "method": "Plane-wave PAW DFT in our DFT code, with waves that fade out about a cutoff of 510 eV and end at 561, the one k-point (¼, ¼, ¼) and 0.01 eV of Gaussian smearing. A model of springs sketched routes for this step, with its possible partners and the sides from which they meet. PET-MAD and another learned potential followed those, and proposed 4 routes. The meta-GGA r²SCAN took a single point at each one's top, and relaxed the ends of each, with all atoms free in a fixed lattice. It ran a climbing-image nudged elastic band of five inner images on 3 of them, and the one with about the lowest top is given, with a preference for the named bonds and for low ends. That path dipped under an end, so it was run again from the dip. The screened hybrid HSE06 then relaxed that route's ends and band again. The values in the double range-separated hybrid HISS are single points on HSE06's structures. The values in r²SCAN+rVV10 and the GGA RPBE are single points on r²SCAN's structures. The periodic images of each stage's fitted dipole are removed by this study's own model of layered dielectrics. Every functional's start, top and end were solved with a search for lower electronic states. This is one step at one site of one model, and another mechanism can be lower. The energies have no vibrations, tunnelling or temperature.", "known_errors": "Against 10 measured activation energies of H₂'s reaction with dangling bonds and of the H's loss, with zero-point terms, HSE06 was 0.35 eV off on average (16% of their size). That missed our marks, but beat predicting no change between like cases. The others' mean misses were: HISS 0.36 eV (17%), r²SCAN 0.39 eV (18%). At the Si and Ge of a channel, its barriers counted from H₂ in the gas were on average 0.33 eV too low (21%), and its energies to free an H atom 0.48 eV too high (18%). Some of the measured barriers count from H₂ dissolved in the oxide, which could move that first error by 0.1 eV (6%) either way. Those are all in Si, SiGe, SiC or SiO₂, and no other material's, passivant's or step's energy was checked. In 162 cases drawn at random, a wider search from another seed found a top over 0.1 eV lower in r²SCAN for 11, by up to 1.05 eV (65% of its barrier). In 124 cases, VASP's r²SCAN barrier on the same structures differed by 0.01 eV on average (0.9%).", "notes": ["In HSE06 and r²SCAN the step between the relaxed ends differs from its name, as Si170–N281 also breaks."], "conventions": "The reaction energy is the end's less the start's. Each is this route's own local minimum, with the reactants or the products side by side, and their lowest form can lie well under it. Atoms keep their numbers in the clean stack, but for added ones and the site's own H, which follow those, and z runs across the layers. Each near atom is given in one periodic image, so a bond may cross the cell's edge. An IAO charge is an atom's charge in our DFT code's intrinsic atomic orbitals.", "bonds_in_HSE06": {"broken": ["Si168–O253", "Si170–N281", "N281–H284"], "formed": ["Si168–N281", "O253–H284"]}, "barrier_eV": {"HSE06": 2.08, "HISS": 2.23, "r²SCAN": 2.06, "r²SCAN+rVV10": 2.05, "RPBE": 1.86}, "reverse_barrier_eV": {"HSE06": 1.07, "HISS": 1.19, "r²SCAN": 1.08, "r²SCAN+rVV10": 1.04, "RPBE": 1.12}, "reaction_energy_eV": {"HSE06": 1.0, "HISS": 1.04, "r²SCAN": 0.98, "r²SCAN+rVV10": 1.01, "RPBE": 0.74}, "eV over the neutral site alone and NH₃ in the gas": {"start": {"HSE06": -0.29, "HISS": -0.38, "r²SCAN": -0.49, "r²SCAN+rVV10": -0.77, "RPBE": 0.33}, "top": {"HSE06": 1.79, "HISS": 1.84, "r²SCAN": 1.57, "r²SCAN+rVV10": 1.28, "RPBE": 2.19}, "end": {"HSE06": 0.72, "HISS": 0.66, "r²SCAN": 0.49, "r²SCAN+rVV10": 0.23, "RPBE": 1.07}}, "agreement_of_the_functionals": {"spread_of_the_barrier": "0.37 eV, or 18% of HSE06's barrier", "all_give_the_reaction_energy_one_sign": true}, "paths": {"HSE06": {"distance_along_it_angstrom": [0.0, 1.21, 2.52, 3.77, 5.35, 6.82, 8.27], "uncorrected_energy_eV": [0.0, 0.34, 1.72, 2.08, 1.96, 1.32, 1.0], "lengths_angstrom": {"Si168–O253": [1.72, 1.75, 2.01, 2.32, 3.05, 3.83, 4.19], "Si168–N281": [3.33, 3.01, 2.88, 2.19, 1.85, 1.71, 1.69], "Si170–N281": [1.93, 1.95, 1.77, 1.86, 2.14, 2.84, 3.38], "O253–H284": [2.02, 1.65, 0.98, 0.97, 0.96, 0.96, 0.96], "N281–H284": [1.02, 1.05, 2.19, 2.43, 2.84, 2.68, 2.71]}}, "r²SCAN": {"distance_along_it_angstrom": [0.0, 1.2, 2.5, 3.8, 5.39, 6.86, 8.24], "uncorrected_energy_eV": [0.0, 0.4, 1.69, 2.07, 1.94, 1.26, 0.98], "lengths_angstrom": {"Si168–O253": [1.72, 1.78, 2.04, 2.39, 3.14, 3.88, 4.2], "Si168–N281": [3.33, 3.01, 2.9, 2.2, 1.85, 1.71, 1.69], "Si170–N281": [1.94, 1.97, 1.78, 1.87, 2.17, 2.89, 3.39], "O253–H284": [2.01, 1.59, 0.98, 0.97, 0.96, 0.96, 0.96], "N281–H284": [1.02, 1.08, 2.23, 2.45, 2.85, 2.66, 2.71]}}}, "hydrogen's_vibrations_in_r²SCAN": {"moving_atoms_with_all_others_held": ["H284"], "harmonic_modes_per_cm": {"start": [1123, 1228, 3290], "top": [555, 972, 3566], "end": [606, 862, 3687]}, "note": "The top's unstable mode needs atoms that are held here, so it isn't among these, and the top's zero-point term keeps a mode too many.", "zero_point_energy_to_add_eV": {"barrier": {"H": -0.034, "D": -0.024}, "reverse_barrier": {"H": -0.004, "D": -0.003}, "reaction_energy": {"H": -0.03, "D": -0.021}}}, "rates": {"about": "Estimates as (kT/h) exp(−barrier/kT), with any zero-point term above, and with no entropy or tunnelling. They are for atoms that already lie as at that end, so the supply of a reactant isn't in them. A barrier under 0.15 eV has none, nor has a path with no top between its ends, or an end that is held or that lies over a dip. The isotope ratio is from the harmonic partition functions of the modes above. An error of 0.1 eV is a factor of 18 at 125 °C, and of 6 at 400 °C.", "forward at 125 °C": {"log10_per_second": {"HSE06": -13.0, "HISS": -14.9, "r²SCAN": -12.7, "r²SCAN+rVV10": -12.6, "RPBE": -10.2}, "spread_in_decades": 4.7, "rate_over_that_with_D_for_every_moving_H": 1.2}, "forward at 400 °C": {"log10_per_second": {"HSE06": -2.2, "HISS": -3.3, "r²SCAN": -2.0, "r²SCAN+rVV10": -1.9, "RPBE": -0.5}, "spread_in_decades": 2.8, "rate_over_that_with_D_for_every_moving_H": 1.0}, "reverse at 125 °C": {"log10_per_second": {"HSE06": -0.6, "HISS": -2.1, "r²SCAN": -0.7, "r²SCAN+rVV10": -0.2, "RPBE": -1.2}, "spread_in_decades": 1.9, "rate_over_that_with_D_for_every_moving_H": 1.0}, "reverse at 400 °C": {"log10_per_second": {"HSE06": 5.2, "HISS": 4.3, "r²SCAN": 5.1, "r²SCAN+rVV10": 5.4, "RPBE": 4.8}, "spread_in_decades": 1.1, "rate_over_that_with_D_for_every_moving_H": 1.0}}, "electrons_in_HSE06": {"gap of 4H-SiC, eV": 3.13, "start": {"iao_charges": {"N281": -0.7, "H282": 0.34, "H283": 0.32, "H284": 0.32, "Si168": 1.23, "O253": -0.91}, "localised orbitals over the valence edge of 4H-SiC": [{"eV": 0.37, "spin": "both", "filling": 1.0, "largest_shares": {"C181": 0.36, "C160": 0.07, "Si170": 0.07}}]}, "top": {"iao_charges": {"N281": -0.81, "H282": 0.31, "H283": 0.28, "H284": 0.41, "Si168": 1.16, "O253": -0.8}, "localised orbitals over the valence edge of 4H-SiC": [{"eV": 0.37, "spin": "both", "filling": 1.0, "largest_shares": {"C181": 0.28, "C154": 0.1, "C157": 0.09, "Si170": 0.07}}, {"eV": 3.87, "spin": "both", "filling": 0.0, "largest_shares": {"Si168": 0.17, "Si137": 0.04, "O253": 0.04, "Si140": 0.04}}]}, "end": {"iao_charges": {"N281": -0.92, "H282": 0.32, "H283": 0.27, "H284": 0.4, "Si168": 1.18, "O253": -0.85}}}, "ends_in_HSE06": {"start": [{"atom": "N281", "bonds_angstrom": {"H283": 1.014, "H284": 1.019, "H282": 1.021, "Si170": 1.928}, "bond_angles_degrees": [104.4, 107.6, 108.3, 108.6, 109.6, 117.9]}, {"atom": "H282", "bonds_angstrom": {"N281": 1.021}}, {"atom": "H283", "bonds_angstrom": {"N281": 1.014}}, {"atom": "H284", "bonds_angstrom": {"N281": 1.019}}, {"atom": "Si168", "bonds_angstrom": {"O253": 1.718, "C152": 1.866, "C154": 1.882, "C155": 1.921}, "bond_angles_degrees": [99.8, 106.4, 107.8, 109.8, 114.8, 118.5]}, {"atom": "O253", "bonds_angstrom": {"Si194": 1.669, "Si168": 1.718}, "bond_angles_degrees": [134.8]}], "end": [{"atom": "N281", "bonds_angstrom": {"H283": 0.998, "H282": 1.008, "Si168": 1.692}, "bond_angles_degrees": [108.6, 118.2, 121.7]}, {"atom": "H282", "bonds_angstrom": {"N281": 1.008}}, {"atom": "H283", "bonds_angstrom": {"N281": 0.998}}, {"atom": "H284", "bonds_angstrom": {"O253": 0.959}}, {"atom": "Si168", "bonds_angstrom": {"N281": 1.692, "C154": 1.88, "C155": 1.881, "C152": 1.915}, "bond_angles_degrees": [98.4, 106.8, 107.5, 112.8, 113.5, 117.7]}, {"atom": "O253", "bonds_angstrom": {"H284": 0.959, "Si194": 1.627}, "bond_angles_degrees": [116.9]}]}, "near_atoms_in_HSE06_angstrom": {"start": {"H284": [1.63, -1.06, -0.73], "O253": [-0.26, -0.44, -1.07], "O269": [0.85, 1.89, 0.82], "Si194": [-1.34, -1.39, -0.23], "H283": [3.09, -0.45, -0.22], "H282": [2.96, -2.03, -0.66], "N281": [2.64, -1.09, -0.87], "O231": [-1.72, 1.82, 0.83], "Si217": [-0.48, 2.74, 0.53], "Si168": [0.05, -0.14, -2.73], "O248": [-2.34, -0.6, 0.77], "O265": [-0.64, -2.58, 0.59], "Si191": [-2.9, 0.86, 0.38], "Si211": [2.37, 2.08, 0.4], "O264": [-0.58, 3.15, -1.03], "O223": [1.05, -3.22, -1.22], "O261": [-2.25, -2.17, -1.29], "O257": [3.18, 0.89, 1.13], "O254": [2.5, 1.94, -1.19], "O225": [2.14, -0.83, 2.92], "C152": [-1.63, -0.51, -3.44], "C155": [0.53, 1.64, -3.27], "C154": [1.43, -1.27, -3.33], "Si166": [-2.1, -2.24, -2.9], "Si190": [3.4, 0.1, 2.53], "Si170": [3.31, -0.74, -2.64], "Si173": [2.3, 2.11, -2.82], "Si167": [1.0, -3.01, -2.85], "H182": [5.1, -0.24, -0.51], "C181": [5.08, -0.23, -1.6], "O275": [4.69, -0.84, 2.28], "Si140": [0.54, 1.67, -5.23], "O278": [4.1, -3.52, -1.3], "Si139": [1.41, -1.26, -5.25], "Si169": [3.99, -3.71, -2.94], "Si203": [5.24, -4.02, -0.26]}, "top, those over 0.1 Å from the start": {"H284": [0.0, 0.0, 0.0], "O253": [-0.54, -0.5, -0.62], "O269": [0.87, 1.83, 0.71], "Si194": [-1.65, -1.59, 0.02], "H283": [2.31, 0.0, -0.51], "H282": [1.69, -1.39, -1.03], "N281": [1.97, -0.46, -1.34], "O231": [-1.63, 1.57, 0.91], "Si217": [-0.52, 2.64, 0.53], "Si168": [0.32, -0.14, -2.75], "O248": [-2.71, -0.75, 0.9], "O265": [-0.89, -2.8, 0.74], "Si191": [-2.96, 0.81, 0.44], "O264": [-0.68, 3.07, -1.01], "O223": [0.91, -3.09, -1.2], "O261": [-2.32, -2.25, -1.26], "O254": [2.6, 2.15, -1.21], "C152": [-1.52, -0.52, -3.32], "C154": [1.45, -1.37, -3.5], "H182": [4.96, -0.29, -0.5], "C181": [4.95, -0.28, -1.59], "Si139": [1.41, -1.32, -5.33]}, "end, those over 0.1 Å from the start": {"H284": [-0.49, -0.25, 1.38], "O253": [-0.46, -1.18, 1.17], "O269": [0.89, 2.01, 0.84], "Si194": [-1.76, -1.82, 0.43], "H283": [-0.06, 0.44, -0.49], "H282": [0.75, -0.96, -0.71], "N281": [0.51, -0.08, -1.13], "O231": [-1.53, 1.33, 0.77], "Si217": [-0.56, 2.6, 0.51], "Si168": [0.23, -0.03, -2.8], "O248": [-3.0, -0.84, 0.87], "O265": [-1.46, -3.38, 0.73], "Si191": [-2.99, 0.73, 0.39], "O264": [-0.68, 3.0, -1.06], "O223": [0.74, -3.13, -1.08], "O261": [-1.93, -1.91, -1.18], "O257": [3.15, 0.83, 1.05], "O254": [2.54, 2.05, -1.26], "C152": [-1.54, -0.47, -3.41], "C155": [0.59, 1.72, -3.39], "Si166": [-2.0, -2.16, -2.78], "Si190": [3.36, 0.06, 2.45], "Si170": [3.34, -0.72, -2.85], "Si167": [0.98, -3.0, -2.73], "H182": [4.84, -0.29, -0.54], "C181": [4.85, -0.28, -1.63]}}, "other_routes_in_r²SCAN": ["Its top lies 0.27 eV over the given one's, and in it Si170–N281 also breaks.", "Its top lies 0.32 eV over the given one's, and in it Si170–N281 also breaks, N281–H284 doesn't change as named and Si191–O253 also forms."], "run_times": ["r²SCAN relaxation in our DFT code (280 atoms): 40 s on 16 vCPUs (AMD EPYC).", "r²SCAN single point with a search for lower states in our DFT code, 4 runs (280 to 284 atoms): 88 to 160 s each on 16 vCPUs (AMD EPYC, Intel Xeon).", "sketches of the reaction's routes from a model of springs: 3 s on 2 vCPUs (Intel Xeon).", "searches for saddles and their ends with a learned potential, and not DFT (284 atoms): 141 s on one shared H100.", "r²SCAN single point in our DFT code, 4 runs (284 atoms): 54 to 79 s each on 16 vCPUs (AMD EPYC, AMD EPYC 9755, Intel Xeon).", "r²SCAN relaxation of a reaction's end in our DFT code, 9 runs (284 atoms): 65 to 249 s each on 16 vCPUs (AMD EPYC, AMD EPYC 9755, Intel Xeon, Intel Xeon 6975P-C).", "search of the reaction's routes with the learned potential PET-MAD (284 atoms): 1,382 s on 16 vCPUs (AMD EPYC).", "r²SCAN elastic band in our DFT code, 4 runs (284 atoms): 737 to 2,365 s each on 16 vCPUs (AMD EPYC, AMD EPYC 9755, Intel Xeon).", "r²SCAN relaxation of a reaction's end in our DFT code (284 atoms): 10 s on one H100.", "HSE06 relaxation in our DFT code (280 atoms): 263 s on 16 vCPUs (AMD EPYC).", "HSE06 single point with a search for lower states in our DFT code (280 atoms): 31 s on one H200.", "HSE06 relaxation of a reaction's end in our DFT code, 2 runs (284 atoms): 256 to 262 s each on 16 vCPUs (AMD EPYC, Intel Xeon).", "HSE06 elastic band in our DFT code (284 atoms): 4,012 s on 32 vCPUs (Intel Xeon).", "HSE06 single point with a search for lower states in our DFT code, 3 runs (284 atoms): 32 to 36 s each on one H100.", "HISS single point with a search for lower states in our DFT code, 3 runs (284 atoms): 49 to 79 s each on one H100.", "HISS single point with a search for lower states in our DFT code (280 atoms): 70 s on one H200.", "RPBE single point with a search for lower states in our DFT code, 4 runs (280 to 284 atoms): 58 to 109 s each on 16 vCPUs (AMD EPYC, Intel Xeon).", "r²SCAN+rVV10 single point with a search for lower states in our DFT code, 4 runs (280 to 284 atoms): 142 to 176 s each on 16 vCPUs (Intel Xeon).", "r²SCAN displacements of hydrogen in our DFT code, 3 runs (284 atoms): 114 to 651 s each on 16 vCPUs (AMD EPYC, Intel Xeon)."]}